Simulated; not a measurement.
{"kind": "the pinning of a ferroelectric domain wall by a point defect", "material": "AlN", "phase": "wurtzite (P6₃mc), whose non-polar parent has flat hexagonal layers. That phase is assumed, and needn't be the stable one, nor switch in practice", "condition": "on its own relaxed lattice", "wall": "180° wall on (10-10), the zigzag inversion boundary IDB*", "defect": "Be in place of Al, with a charge of −1", "site": "at (0.333, 0.667, 0) of the non-polar parent's cell", "method": "Plane-wave PAW DFT at 0 K, with no applied field and no zero-point energy, in our DFT code, whose builds are named with the runs below. The main method is r²SCAN+rVV10, on whose forces the structures were relaxed. The periodic cell has 216 sites and two walls, and is 24 Å long. Its vectors are held at the clean cell's, midway through a step. The defect repeats every 9.3 Å along the wall, one to 93 Å², and every energy is for that area. A uniform background balances its charge, with no correction. Its images make a charged sheet, whose field can attract a wall that is more polarisable than a domain. One wall was put at 4 places, 2.7 Å apart. At each, the defect began on its own site, wherever the switching had carried that, and its diffusion wasn't searched. Deep in a domain the defect lies 7.2 Å or more from either wall. Each time DFT relaxed it, the learned potential PET-MAD then relaxed 11 shaken copies, and DFT tried the lowest other forms that it found, and those from the wall's other places, if any. A wall's stated distance leaves out any slide or lean of under a fifth of a step. At its lowest place, the host's moves and any empty site count from a clean cell whose wall lies only about there, which can shift them by 0.1 Å or more. A climbing elastic band joins each place to the next. It began on the clean wall's path, and on another too where PET-MAD found a lower one from other orders of the moving rows. The wall was held flat, so that all the rows of atoms in one plane reverse together, and PET-MAD proposed the band's steps. A wall that moves row by row meets lower barriers. The values in r²SCAN, PBEsol, LDA and HSE06 are single points on the main method's structures, stretched to each one's own lattice, which tend to agree better than separate relaxations would. Our DFT code's energies are on a shifted 2×2×1 k-mesh, at a cutoff of 540 eV (510 in HSE06). Its search for lower electronic states was on for each of those points, which were closed shells, without spin.", "numerical_checks": "For 55 cases in AlN, GaN and ZnO, a cell of 1.5 or 2 times the area, with longer columns, changed 54 bindings by 0.012 eV on average (7% of their mean size, and 0.15 eV at most, though some under 0.04 eV rose by half or more), and one by 0.22 eV, or 46% (GaN's N vacancy with a charge of +3, which took another form in the wider cell). But the barrier through the defect, less the clean wall's, fell in 46 of the 47 that have one, on average by about 100% of its mean size, and in nine enough to change its sign. For three defects in PbTiO₃, at 2.25 times the area, those two changes were 27% and 87%. For six at HfO₂'s Pbca wall, at twice the area, they were 7% and 104%, and for a charged vacancy the second changed sign. At another of HfO₂'s (010) walls three bindings fell by 8 to 38%, most for a charged vacancy that had held the wall partway through a step. So barriers, and such bindings, hold only for the cell that is named. Other walls of fluorites, and the niobates, hadn't been compared so. In 16 cases VASP's bindings on the same structures differed by 4% on average. Three times as many shaken copies changed none of 15 defects in AlN, HfO₂ and PbTiO₃ by over 1 meV, but shakes can miss a lower form altogether. Only fluorites can have had such starts, and the method says if they did. ", "series": ["The 180° wall on (10-10), the zigzag inversion boundary IDB*, in AlN, on its own relaxed lattice, with a defect at (0.333, 0.667, 0) of the non-polar parent's cell, in a supercell of 216 sites, changing the defect", "The 180° wall on (10-10), the zigzag inversion boundary IDB*, in AlN, with Be in place of Al, with a charge of −1, at (0.333, 0.667, 0) of the non-polar parent's cell, changing the cell's width"], "lab_check": "No measured barrier or binding energy was found, nor any directly measured wall energy, so those are unchecked. The main method met five of six marks on walls' structure and gap, which were set beforehand. At GaN's (10-10) wall one domain's Ga layers lie 7.5 pm along c from the other's N layers, against a measured 8 ± 1 (7% less), and the wall expands by 4.7 pm, against 0 ± 4, which is the miss (1.7% of the planes' spacing; Labat et al., doi:10.1021/acsnano.5b03857). That plane is lower than (11-20), as is seen. The gap there is unchanged within 0.4%, where luminescence suggests a fall of 0.55% (arXiv:1607.04036). That met its mark only barely, so small changes of a gap shouldn't be trusted. In GaN with 31% Sc, the steps between facing columns are 2% larger for the metals, and 15% smaller for N, than those imaged in a film that its authors modelled at that share (arXiv:2312.08645).", "frame": "The wall lies in the xy plane, with the domain A above it and B below, and a step moves it upwards, so that B grows. From the non-polar parent, A's cations are shifted against its anions towards +x, and B's towards −x, and at a 90° wall both towards +z as well. A row is a line of atoms along x.", "meanings": "The binding energy is how far the lowest of the wall's places lies below the defect deep in the domain that it prefers. It's about zero or negative for a defect that repels the wall. The highest climb is the largest rise from any place to a later one as the wall passes, where steps beyond those calculated are taken to have the clean barrier.", "binding_energy_eV": {"r²SCAN+rVV10": 0.159, "r²SCAN": 0.16, "PBEsol": 0.143, "LDA": 0.147, "HSE06": 0.157}, "energy_deep_in_B_less_that_deep_in_A_eV": {"r²SCAN+rVV10": 0.0, "r²SCAN": 0.0, "PBEsol": 0.0, "LDA": 0.0, "HSE06": 0.0}, "clean_wall's_barrier_eV": {"r²SCAN+rVV10": 3.109, "r²SCAN": 3.11, "PBEsol": 2.868, "LDA": 2.976, "HSE06": 3.071}, "barrier_of_the_step_through_the_defect_upwards_and_downwards_eV": {"r²SCAN+rVV10": [2.966, 2.77], "r²SCAN": [2.963, 2.764], "PBEsol": [2.747, 2.574], "LDA": [2.838, 2.66], "HSE06": [2.927, 2.735]}, "highest_climb_to_pass_the_defect_upwards_and_downwards_eV": {"r²SCAN+rVV10": [3.268, 3.268], "r²SCAN": [3.27, 3.27], "PBEsol": [3.011, 3.011], "LDA": [3.124, 3.123], "HSE06": [3.227, 3.227]}, "agreement": "The methods agree on the sign of the defect's binding energy to the wall, and span 11% of the largest value. The methods agree on the sign of the barrier of the step through the defect, as the mean of its two directions, less the clean wall's, and span 16% of the largest value. The methods agree on the sign of the highest climb to pass the defect, in the harder direction, less the clean wall's barrier, and span 11% of the largest value.", "as_the_wall_passes": {"states": ["defect deep in A", "wall 3.6 Å below the defect", "top of band 1", "wall 0.9 Å below the defect", "top of band 2", "wall 1.8 Å above the defect", "top of band 3", "wall 4.5 Å above the defect", "defect deep in B"], "energies_eV": {"r²SCAN+rVV10": [0.0, -0.028, 3.092, -0.159, 2.808, 0.037, 3.1, 0.014, 0.0], "r²SCAN": [0.0, -0.028, 3.093, -0.16, 2.803, 0.039, 3.102, 0.014, 0.0], "PBEsol": [0.0, -0.024, 2.846, -0.143, 2.604, 0.03, 2.858, 0.013, 0.0], "LDA": [0.0, -0.025, 2.952, -0.147, 2.691, 0.031, 2.965, 0.013, 0.0], "HSE06": [0.0, -0.027, 3.051, -0.157, 2.771, 0.036, 3.062, 0.013, 0.0]}}, "in_r²SCAN+rVV10": {"clean_wall_energy_mJ_per_m2": 257, "single_domain": {"lattice_Å": {"a": 3.104, "c": 4.973}, "change_of_polarisation_as_the_wall_passes_by_Berry_phases_µC_per_cm2": 269.7}, "deep_in_A": {"Be in place of Al": {"distances_to_the_nearest_counter_ions_Å": [1.82, 1.84, 1.84, 1.84, 3.13], "Bader_charge": 1.73}, "furthest_move_of_a_host_atom": "N, by 0.06 Å"}, "deep_in_B": {"Be in place of Al": {"distances_to_the_nearest_counter_ions_Å": [1.82, 1.84, 1.84, 1.84, 3.13], "Bader_charge": 1.73}, "furthest_move_of_a_host_atom": "N, by 0.06 Å"}, "at_the_lowest_of_the_wall's_places": {"Be in place of Al": {"distances_to_the_nearest_counter_ions_Å": [1.81, 1.81, 1.84, 1.85, 3.14], "Bader_charge": 1.73}, "furthest_move_of_a_host_atom": "Al, by 0.09 Å"}}, "from_the_last_filled_level_to_the_first_empty_one_on_the_k-mesh_deep_in_A_deep_in_B_and_at_the_lowest_place_eV": {"about": "The charged sheet bends the bands across this cell, which can narrow these by 1 eV or more, and in a squat cell its images can widen them. So they're neither the crystal's gap nor a lone defect's level.", "r²SCAN+rVV10": [5.09, 5.09, 4.96], "HSE06": [5.84, 5.85, 5.72], "with_the_walls_and_no_defect": {"r²SCAN+rVV10": 5.5, "HSE06": 6.26}}, "structure_in_r²SCAN+rVV10": {"about": "The atoms within 3.9 Å of the defect at the lowest of the wall's places, in Å from it.", "atoms": ["Be 0.000 0.000 0.000", "N -0.602 1.498 0.824", "N -0.602 -1.498 0.824", "N -0.178 0.000 -1.828", "N 1.847 0.000 0.001", "Al 1.700 0.000 -1.837", "Al 2.419 -1.535 0.837", "Al 2.419 1.535 0.838", "Al -2.473 1.524 0.823", "Al -2.473 -1.524 0.823", "Al -0.037 1.531 2.603", "Al -0.036 -1.531 2.603", "Al -0.055 3.067 -0.006", "Al -0.054 -3.068 -0.007", "N -3.144 0.000 -0.009", "Al -0.732 1.528 -2.706", "Al -0.732 -1.529 -2.706", "N 1.862 1.552 2.655", "N 1.862 -1.552 2.655", "N -0.625 0.000 3.546", "N 1.871 3.107 -0.016", "N 1.871 -3.107 -0.016", "N -0.155 3.107 -1.891", "N -0.155 -3.107 -1.891", "Al -3.198 0.000 -1.875"]}, "run_times": ["r²SCAN+rVV10 relaxation of the unit cell in our DFT code, with starts or steps proposed by the learned potential PET-MAD, and its Berry phases (4 atoms): 26 s on 8 vCPUs (AMD EPYC).", "r²SCAN+rVV10 relaxations and elastic bands of a clean wall in our DFT code, with starts or steps proposed by the learned potential PET-MAD (36 atoms): 259 s on 8 vCPUs (AMD EPYC).", "r²SCAN+rVV10 single points in our DFT code, with a search for lower electronic states, 2 runs (36 to 216 atoms): 39 to 346 s each on 8 vCPUs (AMD EPYC).", "r²SCAN+rVV10 relaxations and elastic bands of the clean wall in the defect's cell, in our DFT code, with starts or steps proposed by the learned potential PET-MAD (216 atoms): 1,138 s on 16 vCPUs (AMD EPYC).", "r²SCAN+rVV10 relaxations of the defect with the wall at one place, in our DFT code, with starts or steps proposed by the learned potential PET-MAD, 6 runs (216 atoms): 96 to 104 s each on 16 vCPUs (AMD EPYC).", "r²SCAN+rVV10 relaxations in our DFT code, where the defect's forms at the wall's places differed, from each other's: 6 s on 16 vCPUs (AMD EPYC).", "r²SCAN+rVV10 elastic bands of one step of the wall, in our DFT code, with starts or steps proposed by the learned potential PET-MAD, 3 runs (216 atoms): 658 to 1,007 s each on 16 vCPUs (AMD EPYC).", "r²SCAN relaxation of the unit cell in our DFT code, with starts or steps proposed by the learned potential PET-MAD, and its Berry phases (4 atoms): 22 s on 8 vCPUs (AMD EPYC).", "r²SCAN single points in our DFT code, with a search for lower electronic states (216 atoms): 166 s on 8 vCPUs (AMD EPYC).", "PBEsol relaxation of the unit cell in our DFT code, with starts or steps proposed by the learned potential PET-MAD, and its Berry phases (4 atoms): 20 s on 8 vCPUs (AMD EPYC).", "PBEsol single points in our DFT code, with a search for lower electronic states (216 atoms): 149 s on 8 vCPUs (AMD EPYC).", "LDA relaxation of the unit cell in our DFT code, with starts or steps proposed by the learned potential PET-MAD, and its Berry phases (4 atoms): 17 s on 8 vCPUs (AMD EPYC).", "LDA single points in our DFT code, with a search for lower electronic states (216 atoms): 111 s on 8 vCPUs (AMD EPYC).", "HSE06 relaxation of the unit cell in our DFT code, with starts or steps proposed by the learned potential PET-MAD (4 atoms): 19 s on 8 vCPUs (AMD EPYC).", "HSE06 single points in our DFT code, with a search for lower electronic states, 2 runs (216 atoms): 57 to 96 s each on one H200.", "r²SCAN+rVV10 single points in our DFT code, with a search for lower electronic states (216 atoms): 392 s on 16 vCPUs (AMD EPYC).", "r²SCAN single points in our DFT code, with a search for lower electronic states (216 atoms): 238 s on 16 vCPUs (AMD EPYC).", "PBEsol single points in our DFT code, with a search for lower electronic states (216 atoms): 173 s on 16 vCPUs (AMD EPYC).", "LDA single points in our DFT code, with a search for lower electronic states (216 atoms): 151 s on 16 vCPUs (AMD EPYC)."]}